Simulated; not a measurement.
{"formula": "La2MgPt4Si3", "space_group": "P-4m2", "property": "orbital make-up of the electronic states", "method": {"name": "r²SCAN, with Löwdin's projections of the states", "program": "our DFT code", "known_error": "In our tests on 61 crystals, our DFT code and VASP agreed within 0.05 eV on a centre and 1 point on a share nine times in ten, but another choice of orbitals often changes a share by 10 to 60% of itself, and typically moves a centre by 0.1 eV, or by 0.3 for an early metal's d and 0.7 for a metal's p."}, "notes": ["Our DFT code projects the states on free atoms' orbitals, made orthogonal by Löwdin's method, and our own script averages over energy, so counts and shares are approximate.", "A shell's centre is the mean energy of the middle 80% of its filled states, over all its element's atoms, and its marks are the means around their 10% and 90% points. Its count includes its share of the bonds, so a formally empty shell has one too.", "Energies are from the Fermi level, and states are counted down to −12 eV, or −17 for La 5d and Si 3p. A shell may have gaps between its marks, so its centre is a mean and needn't be a level. Weight in a distant band can pull a mark far out, and the centre too.", "Densities of states are of both spins, and are converged to about 5%, except beside narrow peaks and in dips. Those at the Fermi level are averaged over about 0.1 eV, so beside a steep edge they take in its tail.", "The rest of the states lies in shells that aren't named, such as most elements' outer s, or in no orbital, as between the atoms. Most metals' empty p shells aren't projected on, so their neighbours' counts and shares take in part of that weight.", "The d shell of La is wide enough to take in part of the neighbours' states, so its weight in the filled states and at the Fermi level can be too high.", "The f shell of La is empty in the free atom, so its count is mixed in from other states, and its weight in the filled states and at the Fermi level depends much on the projection.", "These states are calculated without spin–orbit coupling, which would split Pt 5d."], "values": {"filled_shells": {"La 5d": {"electrons_per_atom": 2.2, "centre_eV": -2.88, "lower_mark_eV": -7.5, "upper_mark_eV": -0.4}, "La 4f": {"electrons_per_atom": 0.2, "centre_eV": -2.34, "lower_mark_eV": -5.3, "upper_mark_eV": -0.3}, "Pt 5d": {"electrons_per_atom": 9.0, "centre_eV": -4.02, "lower_mark_eV": -5.7, "upper_mark_eV": -2.2}, "Si 3p": {"electrons_per_atom": 2.9, "centre_eV": -3.77, "lower_mark_eV": -6.3, "upper_mark_eV": -0.6}}, "states_at_the_fermi_level_per_eV_per_atom": 0.4, "mean_states_per_eV_per_atom_in_ranges_from_the_fermi_level": {"−1.5 to 0 eV": 0.5, "−0.3 to 0 eV": 0.42, "0 to 0.3 eV": 0.59, "0 to 1.5 eV": 0.43}, "shares_at_the_fermi_level_percent": {"La 5d": 29, "Pt 5d": 26, "Si 3p": 25, "La 4f": 3, "the rest": 16}, "states_at_the_fermi_level_per_eV_per_atom_of_its_element": {"La 5d": 0.59, "La 4f": 0.07, "Pt 5d": 0.26, "Si 3p": 0.34}}, "structure": {"cell": {"a": 4.303, "c": 10.158}, "sites": [["La", "2g", 0, 0.5, 0.2522], ["Mg", "1a", 0, 0, 0], ["Pt", "1c", 0.5, 0.5, 0.5], ["Pt", "1d", 0, 0, 0.5], ["Pt", "2g", 0, 0.5, 0.8625], ["Si", "1b", 0.5, 0.5, 0], ["Si", "2g", 0, 0.5, 0.6242]], "relaxed_in": "r²SCAN", "starting_structure": "a calculated one from the Alexandria database"}, "ground_state": {"method": "r²SCAN", "program": "our DFT code", "energy_above_hull_meV_per_atom": 14, "magnetic_order": "none"}, "notes_on_the_results": {"notes": ["Within 1.5 eV of the Fermi level the density of states, per eV and atom and averaged over about 0.1 eV, is highest (0.88) at −0.60 eV. It stays above half of that from −0.97 to −0.23 eV. Within 1.5 eV of the Fermi level it is lowest (0.27) at the upper end of that range."]}, "run_times": {"this_property": ["Our DFT code, r²SCAN single point with density of states (10 atoms, 256 k-points, 1,575-point k-mesh for the density of states): 25 s on 16 vCPUs (AMD EPYC)."]}}